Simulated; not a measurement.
{"formula": "ZnGaAlSe4", "space_group": "I-4", "property": "Seebeck coefficient against doping and temperature", "of": {"carriers": "electrons"}, "method": {"name": "Boltzmann equation at a constant relaxation time, on r²SCAN's bands with spin–orbit coupling", "program": "The DFT code and BoltzTraP2 26.3.1", "known_error": "In our only tests with gaps over 1 eV in r²SCAN, on three oxides and TiCoSb, whose gaps reach 2.2 eV, it fell short of all 14 measured coefficients, typically by a third."}, "notes": ["BoltzTraP2 interpolated the bands from 257 k-points that symmetry leaves distinct, and misses further points near the edges by about 1 meV.", "Each mass is that of one parabolic band with as many electrons and the same conductivity or Seebeck coefficient.", "The values without an axis are for grains of all orientations side by side.", "While one sign of carrier conducts, the coefficient depends on how the relaxation time changes with energy, and not on its length. The second set of values has scattering in proportion to the density of states, which in doped crystals missed measurements by more, nearly always falling short, and sometimes had the wrong sign.", "Doping only moves the Fermi level in the static crystal's bands, which is crude at 10²¹ per cm³. Phonon drag and polarons are left out, and whether the crystal can be so doped or so heated isn't calculated.", "The remaining notes are on the crystal's structure and ground state.", "The gap in r²SCAN is typically 20 to 30% too narrow, by our tests."], "caution": "Some of these results are doubtful; see the notes after them.", "values": {"net_doping_per_cm3": [1e+18, 1e+19, 1e+20, 1e+21], "seebeck_coefficient_microvolt_per_K": {"300 K": [-287, -117, -55, null], "600 K": [-388, -204, -104, null], "900 K": [-470, -282, -150, null]}, "seebeck_coefficient_with_scattering_by_density_of_states_microvolt_per_K": {"300 K": [-235, -77, 10, null], "600 K": [-320, -136, -6, null], "900 K": [-375, -184, -34, null]}, "seebeck_coefficient_by_axis_microvolt_per_K": {"a": {"300 K": [-287, -117, -54, null], "600 K": [-387, -204, -102, null], "900 K": [-469, -281, -150, null]}, "c": {"300 K": [-286, -116, -60, null], "600 K": [-388, -205, -109, null], "900 K": [-472, -285, -153, null]}}, "conductivity_over_relaxation_time_1e18_per_ohm_m_s": {"300 K": [0.14, 1.3, 10, null], "600 K": [0.13, 1.2, 9.8, null], "900 K": [0.11, 1.1, 9.2, null]}, "conductivity_over_relaxation_time_by_axis_1e18_per_ohm_m_s": {"a": {"300 K": [0.15, 1.5, 11, null], "600 K": [0.14, 1.4, 11, null], "900 K": [0.13, 1.2, 10, null]}, "c": {"300 K": [0.1, 0.97, 7.7, null], "600 K": [0.094, 0.9, 7.5, null], "900 K": [0.084, 0.82, 7.0, null]}}, "fermi_level_above_the_conduction_band_bottom_eV": {"300 K": [-0.02, 0.08, 0.3, null], "600 K": [-0.1, 0.04, 0.27, null], "900 K": [-0.21, -0.02, 0.24, null]}, "conductivity_mass_in_electron_masses": {"300 K": [0.2, 0.22, 0.28, null], "600 K": [0.22, 0.23, 0.29, null], "900 K": [0.25, 0.26, 0.31, null]}, "seebeck_mass_in_electron_masses": {"300 K": [0.2, 0.2, 0.4, null], "600 K": [0.22, 0.23, 0.41, null], "900 K": [0.28, 0.29, 0.44, null]}, "highest_power_factor_over_relaxation_time_1e10_W_per_m_K2_s": {"300 K": 3.8, "600 K": 14, "900 K": 28}, "doping_at_that_power_factor_per_cm3": {"300 K": 2e+20, "600 K": 5e+20, "900 K": 5e+20}, "seebeck_coefficient_at_that_power_factor_microvolt_per_K": {"300 K": -46, "600 K": -64, "900 K": -93}, "with_a_coefficient_of_at_least_100_microvolt_per_K": {"highest_power_factor_over_relaxation_time_1e10_W_per_m_K2_s": {"300 K": 1.8, "600 K": 11, "900 K": 28}, "doping_at_that_power_factor_per_cm3": {"300 K": 8e+18, "600 K": 1e+20, "900 K": 4e+20}, "seebeck_coefficient_at_that_power_factor_microvolt_per_K": {"300 K": -133, "600 K": -101, "900 K": -101}}, "gap_of_these_bands_eV": 2.14}, "structure": {"cell": {"a": 5.573, "c": 10.901}, "sites": [["Zn", "2a", 0, 0, 0], ["Ga", "2b", 0, 0, 0.5], ["Al", "2c", 0, 0.5, 0.25], ["Se", "8g", 0.2385, 0.2542, 0.6327]], "relaxed_in": "r²SCAN", "starting_structure": "a calculated one, made by putting other elements into a structure from the Materials Project or the Crystallography Open Database and relaxing it with the learned potential PET-OMat"}, "ground_state": {"method": "r²SCAN", "program": "dft", "energy_above_hull_meV_per_atom": 2, "magnetic_order": "none"}, "notes_on_the_results": {"notes": ["The bands have a gap of 2.14 eV, against a gap of 2.26 eV without spin–orbit coupling.", "Within 0.3 eV of their bottom, the conduction bands have minima at Γ (one valley) and at the zone-boundary point k = (0.5, 0.5, 0) (2 valleys, 0.26 eV higher). Here k is in the reciprocal axes of the conventional cell. Valleys with a barrier of under 15 meV between them count as one.", "A null Seebeck coefficient at one doping is where the Fermi level would lie over 0.5 eV beyond the gap, which wasn't calculated.", "The highest power factor is sought among the dopings of 10¹⁷ to 10²¹ per cm³ that give the coefficient the carriers' own sign, and leave the Fermi level within 0.5 eV of the gap. At 600 K it is still rising at one of those limits. At 300, 600 and 900 K its coefficient is under 100 μV/K in size, so the carriers' own conduction of heat would leave a poor thermoelectric."]}, "run_times": {"this_property": ["r²SCAN+SOC single point with band energies, 3 runs (7 atoms, 4×4×4 k-mesh): from 14 s (bands at 127 k-points) to 52 s (bands at 120 k-points) on 16 vCPUs, summing to 91 s.", "r²SCAN+SOC single point with band energies (7 atoms, 4×4×4 k-mesh, bands at 3 k-points): 21 s on 4 vCPUs (Intel Xeon).", "BoltzTraP2, band interpolation and Boltzmann transport (7 atoms, 14 bands, 257 irreducible k-points): 25 s on 4 vCPUs (AMD EPYC).", "BoltzTraP2, band interpolation and search for valleys (7 atoms, 14 bands, 257 irreducible k-points): 16 s on 4 vCPUs (AMD EPYC).", "Together these used 28 vCPU-minutes."]}}